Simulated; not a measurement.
{"formula": "SrMgAg2Ge", "space_group": "Imm2", "property": "Bader charges", "method": {"name": "r²SCAN, with Bader's analysis of the density", "program": "our DFT code", "known_error": "In our tests on over 100 crystals, our DFT code's and VASP's mean charges of an element differed by 0.01 e in the median, and by about 0.3 e at most, in perchlorates, where our DFT code's match a calculation with all the electrons."}, "notes": ["Sites are numbered by element in the order of the structure's list, and are given only where an element's atoms differ by 0.05 e or more.", "A Bader charge is not an oxidation state: in a salt it's usually smaller, and in an alloy it also counts how the atoms share the space.", "Our own script averages the atoms' charges, and gives any maximum of the density on a bond between two like atoms of a non-metal or metalloid to those atoms.", "Electrons between the atoms, as in an electride, count as an atom's unless the density has a maximum there."], "values": {"mean_charges_e": {"Sr": 1.41, "Mg": 1.47, "Ag": -0.8, "Ge": -1.28}, "charges_of_unlike_sites_e": {"Ag1": -1.02, "Ag2": -0.58}, "mean_basin_volumes_Å3": {"Sr": 20.3, "Mg": 7.8, "Ag": 28.5, "Ge": 30.4}}, "structure": {"cell": {"a": 4.486, "b": 4.456, "c": 11.56}, "sites": [["Sr", "2a", 0, 0, 0], ["Mg", "2b", 0, 0.5, 0.2625], ["Ag", "2a", 0, 0, 0.6171], ["Ag", "2b", 0, 0.5, 0.7712], ["Ge", "2a", 0, 0, 0.3934]], "relaxed_in": "r²SCAN", "starting_structure": "a calculated one from the Alexandria database"}, "ground_state": {"method": "r²SCAN", "program": "our DFT code", "energy_above_hull_meV_per_atom": 78, "magnetic_order": "none"}, "run_times": {"this_property": ["Our DFT code, r²SCAN single point with Bader charges (5 atoms, 864 k-points): 24 s on 4 vCPUs (AMD EPYC)."]}}